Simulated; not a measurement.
{"formula": "La4Te3S", "space_group": "R-3m", "property": "relaxed structure and formation energy", "method": {"name": "r²SCAN+rVV10", "program": "dft", "known_error": "On compounds with a large volume per atom in our tests, it missed measured formation enthalpies by 0.06 eV per atom and volumes by 1.7% on average. Its competing phases and elements may have used any of our builds. Put on one zero, their energies agreed within 0.13 meV per atom in nine of ten, but about one magnetic run in fifty ended in another state."}, "notes": ["A learned potential took the relaxation's first steps, and DFT finished it. No distortion of lower symmetry was looked for, except any that an order of spins or orbitals brings, so the crystal may be unstable against one.", "The values with spin–orbit coupling rest on a further run, with no atom moved. All the others leave it out.", "The hull is built from a list of measured and predicted phases of these elements, in the same method. Most of those were relaxed by a learned potential and then loosely by DFT, which in a few left the potential's cell as it was.", "The states at the Fermi level are averaged over about 0.1 eV.", "A label such as La1 counts that element's sites, in the structure's order.", "The formation energy is relative to double hcp La, trigonal Te and orthorhombic S₈.", "Our list of phases has no other structure of this formula, so none was compared."], "values": {"formation_energy_eV_per_atom": -1.982, "energy_above_hull_meV_per_atom": 16, "cohesive_energy_eV_per_atom": 5.42, "band_gap_eV": 0.0, "states_at_fermi_level_per_eV_per_atom": 0.55, "unenhanced_sommerfeld_coefficient_mJ_per_K2_per_mol_of_atoms": 1.3, "density_g_per_cm3": 6.4, "volume_Å3_per_atom": 31.47, "magnetic_order": "none", "formation_energy_with_spin_orbit_eV_per_atom": -1.977, "band_gap_with_spin_orbit_eV": 0.0, "states_at_fermi_level_with_spin_orbit_per_eV_per_atom": 0.55, "dimensions_of_bonding": 3, "is_polar": false, "nearest_neighbours_Å": {"La–S": 2.96, "La–Te": 3.18}, "neighbours": {"La1": "3 S at 2.96 Å, 3 Te at 3.26 Å and 3 La at 3.94 Å [LaS₃Te₃ octahedron, angles 85 to 97°]", "La2": "6 Te (3 at 3.18 and 3 at 3.24 Å) [LaTe₆ octahedron, angles 86 to 93°]", "Te1": "6 La at 3.18 Å", "Te2": "6 La (3 at 3.24 and 3 at 3.26 Å)", "S": "6 La at 2.96 Å"}, "lowest_mixture_of_other_formulas": [{"formula": "LaTe", "space_group": "Fm-3m", "share_of_atoms": 0.75, "formation_energy_eV_per_atom": -1.842, "structure_is_from": "the Materials Project"}, {"formula": "LaS", "space_group": "Fm-3m", "share_of_atoms": 0.25, "formation_energy_eV_per_atom": -2.466, "structure_is_from": "the Materials Project"}], "energy_above_that_mixture_meV_per_atom": 16}, "structure": {"cell": {"a": 4.423, "c": 44.586}, "sites": [["La", "6c", 0, 0, 0.133], ["La", "6c", 0, 0, 0.376], ["Te", "3a", 0, 0, 0], ["Te", "6c", 0, 0, 0.2458], ["S", "3b", 0, 0, 0.5]], "relaxed_in": "r²SCAN+rVV10", "before_relaxation": {"source": "a calculated one from the Alexandria database", "space_group": "R-3m", "cell": {"a": 4.428, "c": 44.874}, "sites": [["La", "6c", 0, 0, 0.1331], ["La", "6c", 0, 0, 0.3761], ["Te", "3a", 0, 0, 0], ["Te", "6c", 0, 0, 0.2457], ["S", "3b", 0, 0, 0.5]]}}, "notes_on_the_results": {"notes": ["Through its 3 Te and 3 S, La1 shares edges with 12 La, and corners with 6 La (La–S/Te–La 180°). Through its 6 Te, La2 shares edges with 12 La, and corners with 6 La (La–Te–La 180°).", "The relaxed crystal is itself among the listed phases, one from Alexandria.", "No lower state came from starting with parallel or opposed spins."]}, "run_times": {"relaxation_and_ground_state": ["The learned potential PET-MAD, first guess at the structure, which DFT may not use (8 atoms): 13 s on 4 vCPUs (AMD EPYC).", "r²SCAN+rVV10 single point, 8 runs: from 8 s (8 atoms, 49 k-points, spin-polarised) to 80 s (16 atoms, 64 k-points, spin-polarised, light settings) on 4 vCPUs, summing to 2.8 min.", "r²SCAN+rVV10 single point, 2 runs (16 atoms, 64 k-points, spin-polarised, light settings): 8 to 11 s each on 16 vCPUs (AMD EPYC).", "r²SCAN+rVV10 relaxation (8 atoms, 169 k-points, 5 steps): 17 s on 4 vCPUs (AMD EPYC).", "r²SCAN+rVV10 single point with band energies (8 atoms, 196 k-points, bands at 111 k-points): 20 s on 4 vCPUs (AMD EPYC 9R45).", "r²SCAN+rVV10 single point with density of states (8 atoms, 100 k-points, 800-point k-mesh for the density of states): 6 s on 16 vCPUs (AMD EPYC).", "r²SCAN+rVV10+SOC single point with density of states (8 atoms, 100 k-points, 800-point k-mesh for the density of states): 1.9 min on 4 vCPUs (Intel Xeon Platinum 8488C).", "Together these used 29 vCPU-minutes."]}}